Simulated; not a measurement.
{"what": "The passage of one Au atom through monolayer 1H-MoSe₂ with no defect.", "series": ["Metals through monolayer 1H-MoSe₂ with no defect (the metal changes)", "Au through openings in monolayer 1H-MoSe₂ (the opening changes)", "Au through sheets with no defect (the sheet changes)"], "method": "Plane-wave PAW DFT in our DFT code, with a smooth cutoff about 450 eV, Gaussian smearing of 0.01 eV, a dipole correction and a search for lower electronic states at each minimum and top. Structures, and every value that names no other method, are from r²SCAN+rVV10 on Γ alone, at its own lattice constant. The values of HSE06+rVV10, rev-vdW-DF2, RPBE are single points at those structures, and not their own minima or saddles. HSE06's rVV10 has our DFT code's own fitted damping. RPBE has no dispersion. Each value under energies includes the change that r²SCAN+rVV10 gave on a Γ-centred 3×3 k-mesh. The periodic cell is neutral, with one guest, and the sheet free-standing, with no substrate, metal film or field. Energies are static, with no zero-point or thermal terms, and with collinear spin and no spin–orbit coupling.", "search": "The learned potential PET-MAD-S 1.6 proposed the structures: it dropped the atom on up to ten spots of each face (or of one, where they're alike) and put it at 16 random places in the sheet, all within 2.5 Å of the cell's middle, and relaxed 8 ways through, of which 1 had its minima relaxed in DFT. The minima and tops given here were then relaxed in r²SCAN+rVV10, with every atom free and the cell fixed, the tops by a climbing elastic band. The atom was also dropped on any of the usual sites that those lacked in r²SCAN+rVV10 itself. The path is the lowest over all those hops, which may be joined through copies by symmetry. Hops that looked far lower than the highest weren't climbed. No path was tried on which the atom stays behind in place of one of the sheet's, so a lower route may exist. The landings and the path were chosen on the coarser k-mesh. In choosing the deepest minimum, one more within 0.15 eV of the lowest was also compared on the finer one.", "lab_check": "The barriers are unchecked, as we found no measured one for a metal's passage through a known opening. Against related measurements, mostly on supported sheets or bulk crystals, r²SCAN+rVV10 missed two of our marks. Taking a top under the free atom's energy plus 0.3 eV as passable, it gave 4 of 5 reported outcomes (3 of them inferred with DFT's help), but not the only one that was blocked, Au at bilayer silica. For K on graphene it gave a binding 46% (0.46 eV) stronger, and a height just over 7% lower, than those on graphite, against marks of 25% and 7%. It met our marks on 6 bond lengths in graphene's holes (1.2% off on average; 4 are EXAFS fits of N-doped carbon powders) and on adatoms' sites and magnetism (5 of 6 right, but not Co's site).", "known_errors": "The search can miss a lower path or minimum. A second one, with other random starts and twice the effort, moved 5 of 58 random cases' barriers by over 0.1 eV: one down by 0.4 eV (53%), and four up by 8 to 14%. Another learned potential led DFT to a barrier over 0.1 eV lower in 2 of 27 (by 4 to 5%), and to such a deeper minimum in 1 of 28 (by 7% of its binding). Cells about twice as large moved 10 barriers by 0.05 eV on average (1.5% of their mean, but 45% of the smallest), and their binding energies by up to 7%, though the cases that depend most on the k-mesh weren't among them. In 4 cases VASP, on the same structures, differed by up to 0.02 eV in the barrier (at most 8%) and up to 0.13 eV in the binding energy (29% of that one).", "definitions": "A minimum counts if the guest has pulled none of the sheet's atoms from its place, or else only where no other was found. A landing is the lowest such one that an atom dropped from that side relaxed into, which can lie within the sheet, or at which the proposed paths stopped at over 2.2 Å from the middle on that side, if the way from there has the same top. A barrier is the path's top over that landing, so it leaves out the energy to get away again afterwards. The binding energy is the free atom's and the empty sheet's, less that of the deepest minimum that counts, which needn't lie on the path. A height is over the sheet's middle plane, as that lies about the atom. The solid metal is fcc Au.", "empty_sheet": {"cell": "Mo27Se54", "unstrained_lattice_constant_A": 3.304, "faces_are_alike": true, "widest_straight_channel_radius_to_the_nuclei_A": 1.91, "cell_moment_muB": {"r²SCAN+rVV10": 0.0, "HSE06+rVV10": 0.0, "rev-vdW-DF2": 0.0, "RPBE": 0.0}, "highest_filled_and_lowest_empty_level_from_the_upper_vacuum_eV": {"r²SCAN+rVV10": [-5.58, -4.01], "HSE06+rVV10": [-5.81, -3.87]}}, "free_atom_moment_muB": {"r²SCAN+rVV10": 1.0, "HSE06+rVV10": 1.0, "rev-vdW-DF2": 1.0, "RPBE": 1.0}, "energies": {"barrier_from_above_eV": {"r²SCAN+rVV10": 3.76, "HSE06+rVV10": 3.4, "rev-vdW-DF2": 3.93, "RPBE": 4.54}, "binding_energy_eV": {"r²SCAN+rVV10": 1.04, "HSE06+rVV10": 0.89, "rev-vdW-DF2": 0.94, "RPBE": 0.33}, "top_over_the_free_atom_eV": {"r²SCAN+rVV10": 2.73, "HSE06+rVV10": 2.51, "rev-vdW-DF2": 2.99, "RPBE": 4.21}, "deepest_minimum_over_the_solid_metal_eV": {"r²SCAN+rVV10": 2.78}, "top_over_the_solid_metal_eV": {"r²SCAN+rVV10": 6.54}}, "agreement": {"barrier_from_above": "The 4 functionals span 1.14 eV (30% of r²SCAN+rVV10's value), and agree on the sign.", "binding_energy": "The 4 functionals span 0.71 eV (68% of r²SCAN+rVV10's value), and agree on the sign.", "top_over_the_free_atom": "The 4 functionals span 1.70 eV (62% of r²SCAN+rVV10's value), and agree on the sign."}, "rates": {"about": "log₁₀ of the passages a second of an atom at the upper landing, by Arrhenius's law with an assumed, and not calculated, attempt frequency of 10¹³ per second. It leaves out getting away on the far side, and the atom's leaving by easier ways.", "at_100_C": {"r²SCAN+rVV10": -37.8, "HSE06+rVV10": -32.9, "rev-vdW-DF2": -40.1, "RPBE": -48.3, "spread_in_decades": 15.4}, "at_400_C": {"r²SCAN+rVV10": -15.2, "HSE06+rVV10": -12.5, "rev-vdW-DF2": -16.4, "RPBE": -21.0, "spread_in_decades": 8.5}}, "landing_from_above": {"height_A": 3.71, "nearest_neighbours_A": {"Se": [2.79, 2.81, 2.82]}, "guest_hirshfeld_moment_muB": 0.51, "guest_bader_charge_e": -0.07, "largest_move_of_a_sheet_atom_A": 0.02, "cell_moment_muB": {"r²SCAN+rVV10": 1.0, "HSE06+rVV10": 1.0, "rev-vdW-DF2": 1.0, "RPBE": 1.0}, "highest_filled_and_lowest_empty_level_from_the_upper_vacuum_eV": {"r²SCAN+rVV10": [-5.1, -4.59], "HSE06+rVV10": [-5.14, -4.35]}}, "top_of_the_path": {"height_A": 0.0, "nearest_neighbours_A": {"Se": [2.5, 2.5, 2.69, 2.69], "Mo": [2.56, 2.62, 2.83]}, "guest_hirshfeld_moment_muB": 0.04, "guest_bader_charge_e": -0.23, "sheet_bonds_opened": ["Mo–Se from 2.53 to 4.39 Å", "Mo–Se from 2.53 to 4.39 Å"], "sheet_bonds_made": ["Mo–Se from 4.16 to 2.63 Å", "Mo–Se from 4.16 to 2.63 Å"], "largest_move_of_a_sheet_atom_A": 1.64, "cell_moment_muB": {"r²SCAN+rVV10": 1.0, "HSE06+rVV10": 1.0, "rev-vdW-DF2": 1.0, "RPBE": 1.0}, "highest_filled_and_lowest_empty_level_from_the_upper_vacuum_eV": {"r²SCAN+rVV10": [-5.0, -4.54], "HSE06+rVV10": [-5.27, -4.41]}, "energy_of_bending_the_sheet_alone_eV": 5.77}, "path": {"about": "From above to below, in r²SCAN+rVV10, without the finer mesh. Energies count from the landing from above, and the images' include the smearing's entropy.", "steps": [{"minimum_eV": 0.0, "height_A": 3.71, "nearest_neighbours_A": {"Se": [2.79, 2.81, 2.82]}}, {"hop": "climbed", "top_eV": 3.72, "images_height_A": [3.71, 3.44, 2.04, 0.95, 0.0, -1.05, -1.96, -3.29, -3.71], "images_eV": [0.0, 0.27, 1.95, 3.32, 3.72, 3.32, 2.08, 0.36, 0.0], "images_cell_moment_muB": [1.0, 1.0, 1.0, 1.0, 1.0, 1.0, 1.0, 1.0, 1.0]}, {"minimum_eV": 0.0, "height_A": -3.71, "nearest_neighbours_A": {"Se": [2.79, 2.81, 2.82]}}]}, "structures": {"about": "Cartesian positions in Å, from r²SCAN+rVV10, of the guest and of 24 of the sheet's atoms about its way.", "cell": [[14.866, 8.583, 0.0], [-14.866, 8.583, 0.0], [0.0, 0.0, 17.0]], "empty": ["Mo 3.30 1.91 0.00", "Mo 0.00 1.91 0.00", "Se 1.65 0.95 1.66", "Se 1.65 0.95 -1.66", "Se 0.00 3.81 1.66", "Se 0.00 3.81 -1.66", "Mo -3.30 -3.81 0.00", "Se -1.65 -4.77 1.66", "Se -1.65 -4.77 -1.66", "Mo 0.00 -3.81 0.00", "Se 1.65 -4.77 1.66", "Se 1.65 -4.77 -1.66", "Mo -1.65 -0.95 0.00", "Se 0.00 -1.91 1.66", "Se 0.00 -1.91 -1.66", "Mo 1.65 -0.95 0.00", "Se 3.30 -1.91 1.66", "Se 3.30 -1.91 -1.66", "Mo -4.96 -0.95 0.00", "Se -3.30 -1.91 1.66", "Se -3.30 -1.91 -1.66", "Mo -3.30 1.91 0.00", "Se -1.65 0.95 1.66", "Se -1.65 0.95 -1.66"], "landing_from_above": ["Au -0.01 -0.02 3.73", "Mo 3.31 1.91 0.00", "Mo 0.00 1.90 0.02", "Se 1.65 0.96 1.68", "Se 1.65 0.95 -1.64", "Se 0.00 3.82 1.67", "Se 0.00 3.81 -1.65", "Mo -3.30 -3.81 0.01", "Se -1.65 -4.78 1.66", "Se -1.65 -4.77 -1.66", "Mo 0.00 -3.83 0.00", "Se 1.65 -4.78 1.66", "Se 1.65 -4.77 -1.66", "Mo -1.65 -0.95 0.02", "Se 0.00 -1.91 1.68", "Se 0.00 -1.90 -1.64", "Mo 1.65 -0.95 0.02", "Se 3.31 -1.91 1.67", "Se 3.30 -1.90 -1.65", "Mo -4.95 -0.95 0.00", "Se -3.31 -1.91 1.67", "Se -3.30 -1.90 -1.65", "Mo -3.31 1.91 -0.01", "Se -1.66 0.96 1.68", "Se -1.65 0.95 -1.64"], "top_of_the_path": ["Au -0.61 -0.71 0.00", "Mo 3.35 1.89 0.00", "Mo 0.06 2.04 0.00", "Se 1.72 0.92 1.63", "Se 1.72 0.92 -1.63", "Se 0.01 3.88 1.69", "Se 0.01 3.88 -1.69", "Mo -3.41 -3.84 0.00", "Se -1.62 -4.66 1.63", "Se -1.62 -4.66 -1.62", "Mo 0.16 -3.83 0.00", "Se 1.77 -4.83 1.65", "Se 1.77 -4.83 -1.65", "Mo -3.12 -0.23 0.00", "Se 0.41 -2.09 1.82", "Se 0.41 -2.09 -1.82", "Mo 1.99 -1.09 0.00", "Se 3.54 -1.99 1.71", "Se 3.54 -1.99 -1.71", "Mo -5.38 -1.25 0.00", "Se -3.57 -1.99 1.71", "Se -3.57 -1.99 -1.71", "Mo -3.28 2.29 0.00", "Se -1.69 1.10 1.67", "Se -1.69 1.10 -1.67"]}, "run_times": ["relaxation with r²SCAN+rVV10 in our DFT code (3 atoms): 7 s on 8 vCPUs (AMD EPYC).", "starting structures, relaxed by the learned potential PET-MAD-S 1.6 (81 atoms): 41 s on 4 vCPUs (AMD EPYC).", "r²SCAN+rVV10 relaxations in our DFT code, with searches for lower electronic states, 7 runs (81 to 82 atoms): 140 to 457 s each on 16 vCPUs (AMD EPYC, Intel Xeon).", "a search for resting places and paths, by the learned potential PET-MAD-S 1.6 (82 atoms): 685 s on 8 vCPUs (AMD EPYC).", "r²SCAN+rVV10 climbing elastic band in our DFT code, with a search for lower electronic states at its top (82 atoms): 2,392 s on 16 vCPUs (AMD EPYC).", "single points in our DFT code, with searches for lower electronic states, by r²SCAN+rVV10, rev-vdW-DF2, RPBE, 5 runs (1 to 82 atoms): 32 to 775 s each on 16 vCPUs (AMD EPYC).", "HSE06+rVV10 single point in our DFT code, started from r²SCAN+rVV10's, with searches for lower electronic states, 2 runs (81 to 82 atoms): 45 to 50 s each on one H100.", "HSE06+rVV10 single point in our DFT code, started from r²SCAN+rVV10's, with searches for lower electronic states, 2 runs (1 to 82 atoms): 14 to 52 s each on one H200.", "single points in our DFT code, with searches for lower electronic states, by r²SCAN+rVV10 (81 atoms): 327 s on 16 vCPUs (AMD EPYC).", "r²SCAN+rVV10 relaxation of the solid metal in our DFT code (1 atoms): 7 s on 8 vCPUs (AMD EPYC)."]}